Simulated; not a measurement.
{"material": "amorphous SiO₂/largely crystalline HfO₂ with an oxide layer of 75% Nb and 25% B", "family": "dipole layers between amorphous silica and largely crystalline hafnia", "design": {"dopant": "Nb", "codopant": "B", "share": 25}, "added_cations_1e14_per_cm2": {"B": 1.81, "Nb": 5.44}, "method": "Learned potentials made this structure. NEP89 quenched the two films, and PET-MAD relaxed them, and then, with every mass set to 25 u, melted the middle of the stack at 5000 K, held it at 3200 K for 4.5 ps, cooled it to 1400 K in 9 ps and then to 100 K, and relaxed it. r²SCAN at 500 eV (PAW, Γ point, dipole correction) then relaxed it for up to 12 steps, towards 0.12 eV/Å. Atoms tagged 0 stayed where the potentials put them, and those tagged 2 moved as one body. The undoped stacks' and crystalline oxides' values were calculated beforehand in the DFT code, with the same PAW files. A threshold shift is the vacuum step of a blank, which is the same stack with a layer of HfO₂, less this stack's.", "check_against_measurements": "This method missed its check: for six elements, differences between mean shifts were 0.32 V off, where 0.25 was allowed and predicting no change gives 0.44. That supports a large change's direction, and not its size. The other quantities are unchecked. No measured shift was compared for B. No measured shift was compared for Nb.", "limits": "There is no silicon channel, gate metal or fixed charge, and the layer was put at the interface by hand. The potentials have no explicit long-range electrostatics. PET-MAD's energies favour large dipoles more than r²SCAN's do, so it probably exaggerates differences between layers. The slab's free faces can set its gap. The melt's height is fixed by an assumed volume for each oxide, which the added thickness mostly repeats.", "note": "This is one small glass. Its step scatters from glass to glass by 0.6 to 1.2 V, depending on the layer, so only the mean of many is a prediction. A state's shares are as the DFT code divides it among the atoms, and another division would give other shares.", "zero_of_the_shifts": "The blank only adds HfO₂ to HfO₂, which should shift nothing, yet its vacuum step lies 0.26 ± 0.05 V from that of the stack with no layer, for an unknown cause. So the zero of these shifts is unsure by about that much, and those from the blank were mostly more negative than the measured ones. This layer's mean shift is negative from the blank and positive from the stack with no layer, so the calculation doesn't show which way it moves a threshold.", "threshold_shift_of_all_cells_V": {"mean": -0.247, "standard_error": 0.063, "cells": 122, "mean_from_the_stack_with_no_layer": 0.011}, "r2SCAN": {"vacuum_step_hafnia_less_silica_eV": -1.085, "slab_gap_eV": 3.276, "highest_filled_state_shares": {"O": 0.95, "Si": 0.0, "Hf": 0.05, "Nb": 0.0, "B": 0.0}, "lowest_empty_state_shares": {"O": 0.3, "Si": 0.01, "Hf": 0.02, "Nb": 0.67, "B": 0.0}, "threshold_shift_V": -0.745, "largest_force_left_eV_per_angstrom": 0.115, "dopants": {"B": {"effective_coordination_number": 2.92, "oxygen_bond_angstrom": 1.372, "share_of_its_oxygens_on_Si": 0.17, "share_of_its_oxygens_on_Hf": 0.67}, "Nb": {"effective_coordination_number": 4.87, "oxygen_bond_angstrom": 1.933, "share_of_its_oxygens_on_Si": 0.5, "share_of_its_oxygens_on_Hf": 0.35}}, "Si_O_Si_bridges": 40, "oxygens_on_one_Si": 16, "O_O_bonds": 0}, "structure_from_the_learned_potentials": {"cell_angstrom": [10.5, 10.5, 29.0], "elements": "O O Si O O Si O O O O Si Si O Si O O Si Si Si O Si O O O Si Si O O O O Si Si O O O O Si O O O O O Si O Si Si O Si O O O O Si O O O O O O O O Si O Si Si Si O O Si O O O O O Hf O O O O O O Hf Hf Hf Hf O Hf Hf O O O O O O O Hf O Hf O O O O O O Hf O Hf Hf O O Hf O Hf O O O O O Hf Hf Hf O O Hf O O O Hf O O O Hf Hf O O Hf O O O O Hf Hf O O O Nb O Nb O O O O O Nb O O O O O B O O O O Nb B O Nb Nb O", "tags": "10011100110111100111001010010100011010000001010000110001011001111111010121122121211112211111222221211221122211222122111111112222111221221211222211111111111111111111111111", "positions_angstrom": [[6.806, 4.844, 10.856], [4.109, 6.675, 7.154], [1.584, 4.051, 7.678], [7.906, 9.857, 12.358], [2.514, 8.633, 12.67], [8.408, 4.787, 10.585], [2.352, 7.379, 5.401], [8.678, 5.124, 7.295], [3.062, 2.121, 9.666], [8.778, 3.699, 9.411], [1.629, 8.667, 6.122], [5.614, 7.519, 13.843], [0.664, 5.844, 11.477], [1.95, 8.556, 9.358], [7.377, 1.346, 10.743], [1.655, 8.47, 7.748], [7.398, 9.168, 8.211], [3.436, 7.55, 11.837], [8.224, 10.499, 10.923], [9.304, 9.784, 20.343], [3.836, 0.393, 5.979], [2.869, 3.189, 7.21], [3.072, 6.086, 12.432], [0.127, 3.354, 7.513], [2.8, 3.6, 10.235], [7.943, 5.652, 5.931], [7.91, 9.407, 5.111], [0.53, 8.11, 10.034], [6.96, 10.434, 7.29], [4.124, 4.534, 10.35], [5.672, 6.67, 7.574], [6.789, 10.482, 5.67], [5.194, 10.15, 5.429], [2.459, 10.09, 9.507], [3.093, 7.71, 10.232], [5.534, 3.272, 6.336], [10.207, 7.04, 10.934], [0.074, 8.82, 5.634], [6.182, 8.06, 8.27], [6.534, 6.389, 6.243], [7.602, 4.289, 5.058], [2.514, 9.981, 5.728], [3.943, 3.288, 5.98], [4.174, 0.529, 13.23], [9.007, 8.393, 5.836], [4.94, 1.973, 13.4], [3.984, 0.674, 7.585], [2.973, 6.073, 6.148], [8.116, 2.613, 6.961], [3.692, 1.853, 5.226], [9.105, 4.331, 11.971], [1.76, 4.347, 9.252], [9.042, 3.619, 7.809], [3.614, 4.779, 5.326], [7.008, 1.477, 5.025], [5.834, 2.892, 9.379], [8.846, 6.849, 5.284], [4.961, 6.075, 14.284], [4.98, 7.846, 12.34], [8.65, 8.45, 7.435], [5.913, 5.393, 8.542], [3.588, 0.687, 9.157], [9.793, 0.47, 10.84], [0.175, 0.772, 12.145], [5.852, 1.732, 10.51], [5.642, 4.446, 9.799], [8.987, 6.27, 10.175], [4.972, 0.461, 10.005], [7.038, 2.917, 5.795], [7.88, 9.522, 9.691], [1.665, 5.462, 6.9], [2.006, 3.428, 11.634], [0.422, 5.972, 23.968], [9.229, 2.453, 20.288], [3.161, 4.29, 19.736], [8.062, 7.714, 21.96], [5.342, 0.718, 22.155], [1.298, 3.774, 18.881], [8.106, 2.462, 23.914], [3.451, 2.136, 16.242], [0.416, 2.472, 23.973], [2.048, 0.77, 16.638], [2.977, 7.749, 19.505], [0.145, 5.668, 18.691], [6.041, 7.688, 20.001], [0.415, 9.475, 23.975], [6.814, 4.213, 23.541], [10.473, 9.645, 18.758], [3.226, 4.447, 15.814], [1.197, 1.004, 18.776], [6.773, 9.502, 19.763], [4.879, 7.863, 18.391], [8.062, 4.211, 21.956], [8.106, 9.458, 23.92], [5.341, 4.218, 22.151], [1.564, 7.724, 23.546], [0.092, 0.72, 22.157], [4.517, 9.118, 16.782], [2.812, 7.729, 21.959], [4.75, 3.918, 18.594], [6.267, 2.681, 17.194], [8.062, 0.71, 21.961], [5.341, 7.721, 22.153], [3.977, 3.107, 14.084], [2.908, 0.478, 19.845], [0.089, 7.723, 22.159], [4.226, 2.469, 22.44], [6.812, 7.714, 23.544], [2.956, 9.804, 15.463], [2.525, 7.939, 17.505], [1.562, 0.723, 23.549], [8.111, 5.958, 23.914], [9.477, 2.467, 22.443], [4.126, 9.362, 20.381], [5.665, 2.466, 23.968], [2.858, 9.474, 23.919], [1.894, 6.057, 19.589], [6.071, 10.301, 16.862], [7.948, 4.386, 19.874], [10.246, 2.481, 18.452], [7.792, 0.652, 19.882], [8.942, 0.769, 18.216], [9.483, 5.707, 20.331], [7.036, 1.278, 16.02], [2.813, 4.221, 21.955], [2.863, 5.973, 23.91], [2.86, 2.476, 23.917], [9.479, 5.967, 22.442], [8.636, 2.512, 15.255], [10.278, 2.174, 12.944], [4.259, 6.169, 20.342], [9.475, 9.47, 22.446], [6.811, 0.713, 23.546], [10.035, 8.013, 14.987], [5.669, 5.967, 23.965], [4.23, 5.97, 22.437], [6.949, 6.028, 19.55], [0.091, 4.218, 22.157], [10.342, 7.708, 18.237], [3.596, 2.362, 20.303], [1.567, 4.22, 23.544], [4.225, 9.47, 22.444], [5.664, 9.466, 23.972], [2.812, 0.727, 21.962], [10.328, 10.211, 13.358], [0.485, 4.208, 12.428], [0.587, 9.714, 16.775], [8.83, 8.711, 13.683], [7.258, 7.639, 13.838], [5.149, 8.488, 15.018], [0.282, 1.959, 16.53], [6.652, 2.675, 19.509], [9.166, 4.201, 18.233], [3.085, 5.648, 14.325], [9.613, 7.786, 12.248], [1.757, 0.666, 11.983], [2.302, 7.107, 15.016], [5.275, 2.392, 11.885], [3.502, 0.063, 17.968], [3.569, 3.183, 15.443], [6.169, 1.656, 14.338], [8.588, 10.451, 15.153], [1.498, 1.085, 14.62], [0.536, 5.92, 16.696], [0.911, 7.685, 16.368], [5.813, 3.079, 18.404], [1.171, 4.718, 14.003], [2.543, 10.298, 13.568], [9.917, 1.313, 14.859], [1.616, 9.266, 19.863]]}, "structure_after_r2SCAN": {"cell_angstrom": [10.5, 10.5, 29.0], "elements": "O O Si O O Si O O O O Si Si O Si O O Si Si Si O Si O O O Si Si O O O O Si Si O O O O Si O O O O O Si O Si Si O Si O O O O Si O O O O O O O O Si O Si Si Si O O Si O O O O O Hf O O O O O O Hf Hf Hf Hf O Hf Hf O O O O O O O Hf O Hf O O O O O O Hf O Hf Hf O O Hf O Hf O O O O O Hf Hf Hf O O Hf O O O Hf O O O Hf Hf O O Hf O O O O Hf Hf O O O Nb O Nb O O O O O Nb O O O O O B O O O O Nb B O Nb Nb O", "tags": "10011100110111100111001010010100011010000001010000110001011001111111010121122121211112211111222221211221122211222122111111112222111221221211222211111111111111111111111111", "positions_angstrom": [[6.825, 4.834, 10.846], [4.109, 6.675, 7.154], [1.584, 4.051, 7.678], [7.943, 9.835, 12.353], [2.577, 8.62, 12.598], [8.427, 4.78, 10.584], [2.352, 7.379, 5.401], [8.678, 5.124, 7.295], [3.07, 2.112, 9.652], [8.784, 3.689, 9.409], [1.629, 8.667, 6.122], [5.659, 7.463, 13.783], [0.7, 5.812, 11.462], [1.977, 8.541, 9.351], [7.391, 1.333, 10.758], [1.655, 8.47, 7.748], [7.398, 9.168, 8.211], [3.49, 7.519, 11.785], [8.247, 10.491, 10.924], [9.343, 9.752, 20.298], [3.836, 0.393, 5.979], [2.869, 3.189, 7.21], [3.096, 6.07, 12.392], [0.127, 3.354, 7.513], [2.811, 3.589, 10.226], [7.943, 5.652, 5.931], [7.91, 9.407, 5.111], [0.57, 8.092, 10.044], [6.96, 10.434, 7.29], [4.142, 4.509, 10.336], [5.672, 6.67, 7.574], [6.789, 10.482, 5.67], [5.194, 10.15, 5.429], [2.482, 10.074, 9.509], [3.138, 7.679, 10.181], [5.534, 3.272, 6.336], [10.248, 7.009, 10.926], [0.074, 8.82, 5.634], [6.182, 8.06, 8.27], [6.534, 6.389, 6.243], [7.602, 4.289, 5.058], [2.514, 9.981, 5.728], [3.943, 3.288, 5.98], [4.226, 0.508, 13.2], [9.007, 8.393, 5.836], [4.975, 1.96, 13.366], [3.984, 0.674, 7.585], [2.973, 6.073, 6.148], [8.116, 2.613, 6.961], [3.692, 1.853, 5.226], [9.126, 4.316, 11.966], [1.77, 4.343, 9.249], [9.042, 3.619, 7.809], [3.614, 4.779, 5.326], [7.008, 1.477, 5.025], [5.868, 2.883, 9.354], [8.846, 6.849, 5.284], [5.011, 6.015, 14.214], [5.043, 7.786, 12.273], [8.65, 8.45, 7.435], [5.913, 5.393, 8.542], [3.601, 0.676, 9.158], [9.817, 0.46, 10.842], [0.214, 0.749, 12.143], [5.874, 1.725, 10.486], [5.661, 4.433, 9.791], [9.013, 6.259, 10.169], [4.994, 0.454, 9.986], [7.038, 2.917, 5.795], [7.894, 9.522, 9.685], [1.665, 5.462, 6.9], [2.015, 3.408, 11.62], [0.417, 5.921, 23.927], [9.26, 2.402, 20.244], [3.201, 4.244, 19.691], [8.057, 7.662, 21.918], [5.337, 0.667, 22.113], [1.339, 3.728, 18.847], [8.102, 2.41, 23.873], [3.477, 2.12, 16.209], [0.412, 2.421, 23.932], [2.107, 0.731, 16.611], [3.026, 7.696, 19.444], [0.185, 5.621, 18.65], [6.079, 7.637, 19.983], [0.41, 9.424, 23.933], [6.809, 4.162, 23.5], [10.511, 9.606, 18.719], [3.264, 4.44, 15.776], [1.252, 0.965, 18.749], [6.81, 9.455, 19.73], [4.939, 7.827, 18.352], [8.057, 4.16, 21.915], [8.101, 9.407, 23.878], [5.336, 4.167, 22.11], [1.559, 7.672, 23.504], [0.087, 0.669, 22.116], [4.576, 9.056, 16.736], [2.807, 7.678, 21.917], [4.792, 3.852, 18.555], [6.303, 2.59, 17.165], [8.057, 0.659, 21.92], [5.336, 7.67, 22.112], [4.013, 3.088, 14.054], [2.964, 0.427, 19.792], [0.084, 7.672, 22.117], [4.221, 2.418, 22.399], [6.808, 7.662, 23.503], [3.02, 9.782, 15.423], [2.588, 7.895, 17.444], [1.557, 0.672, 23.507], [8.106, 5.906, 23.873], [9.472, 2.416, 22.402], [4.163, 9.304, 20.341], [5.66, 2.415, 23.927], [2.853, 9.423, 23.878], [1.941, 6.013, 19.517], [6.139, 10.228, 16.791], [7.98, 4.336, 19.828], [10.291, 2.44, 18.423], [7.826, 0.605, 19.836], [8.984, 0.726, 18.168], [9.519, 5.646, 20.288], [7.078, 1.222, 15.965], [2.808, 4.17, 21.914], [2.858, 5.922, 23.868], [2.855, 2.425, 23.876], [9.474, 5.916, 22.401], [8.694, 2.458, 15.248], [10.31, 2.148, 12.95], [4.295, 6.123, 20.296], [9.47, 9.419, 22.404], [6.806, 0.662, 23.504], [10.084, 7.965, 14.952], [5.664, 5.916, 23.924], [4.225, 5.919, 22.396], [6.99, 5.981, 19.518], [0.086, 4.167, 22.116], [10.393, 7.666, 18.195], [3.624, 2.315, 20.264], [1.562, 4.169, 23.502], [4.22, 9.419, 22.403], [5.659, 9.415, 23.931], [2.807, 0.676, 21.921], [10.37, 10.175, 13.341], [0.503, 4.184, 12.431], [0.65, 9.67, 16.741], [8.864, 8.678, 13.666], [7.301, 7.594, 13.806], [5.169, 8.42, 14.955], [0.343, 1.919, 16.507], [6.688, 2.613, 19.478], [9.21, 4.151, 18.189], [3.125, 5.636, 14.284], [9.662, 7.766, 12.236], [1.793, 0.648, 11.973], [2.36, 7.124, 14.955], [5.283, 2.395, 11.848], [3.573, 0.013, 17.924], [3.604, 3.171, 15.41], [6.224, 1.647, 14.283], [8.63, 10.386, 15.127], [1.536, 1.034, 14.593], [0.596, 5.875, 16.66], [0.962, 7.642, 16.33], [5.852, 3.009, 18.372], [1.213, 4.704, 13.991], [2.603, 10.26, 13.536], [9.968, 1.257, 14.853], [1.673, 9.214, 19.784]]}, "run_times": ["melt and quench of 2 cells with the learned potential PET-MAD, 64 runs (170 atoms): 2,084 to 5,626 s each on 4 vCPUs (AMD EPYC, Intel Xeon).", "r²SCAN relaxation, 126 runs (170 atoms): 123 to 1,141 s each on 16 vCPUs (AMD EPYC, Intel Xeon).", "HSE06 single point, 4 runs (170 atoms): 560 to 1,243 s each on 16 vCPUs (Intel Xeon)."]}